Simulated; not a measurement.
{"formula": "SrAu8Bi3", "space_group": "R3m", "property": "orbital make-up of the electronic states", "method": {"name": "r²SCAN, with Löwdin's projections of the states", "program": "our DFT code", "known_error": "In our tests on 61 crystals, our DFT code and VASP agreed within 0.05 eV on a centre and 1 point on a share nine times in ten, but another choice of orbitals often changes a share by 10 to 60% of itself, and typically moves a centre by 0.1 eV, or by 0.3 for an early metal's d and 0.7 for a metal's p."}, "notes": ["Our DFT code projects the states on free atoms' orbitals, made orthogonal by Löwdin's method, and our own script averages over energy, so counts and shares are approximate.", "A shell's centre is the mean energy of the middle 80% of its filled states, over all its element's atoms, and its marks are the means around their 10% and 90% points. Its count includes its share of the bonds, so a formally empty shell has one too.", "Energies are from the Fermi level, and states are counted down to −12 eV, or −17 for Bi 6s and Bi 6p. A shell may have gaps between its marks, so its centre is a mean and needn't be a level. Weight in a distant band can pull a mark far out, and the centre too.", "Densities of states are of both spins, and are converged to about 5%, except beside narrow peaks and in dips. Those at the Fermi level are averaged over about 0.1 eV, so beside a steep edge they take in its tail.", "The rest of the states lies in shells that aren't named, such as most elements' outer s, or in no orbital, as between the atoms. Most metals' empty p shells aren't projected on, so their neighbours' counts and shares take in part of that weight.", "The empty d shell of Sr is projected on for the shares, and not for the counts.", "The d shell of Sr is wide enough to take in part of the neighbours' states, so its weight at the Fermi level can be too high.", "These states are calculated without spin–orbit coupling, which would split Au 5d and Bi 6p."], "structure": {"cell": {"a": 5.697, "c": 28.08}, "sites": [["Sr", "3a", 0, 0, 0], ["Au", "3a", 0, 0, 0.1901], ["Au", "3a", 0, 0, 0.6885], ["Au", "9b", 0.1662, 0.8338, 0.273], ["Au", "9b", 0.1675, 0.8325, 0.7719], ["Bi", "3a", 0, 0, 0.3869], ["Bi", "3a", 0, 0, 0.5044], ["Bi", "3a", 0, 0, 0.8697]], "relaxed_in": "r²SCAN", "starting_structure": "a calculated one from the Alexandria database"}, "values": {"filled_shells": {"Au 5d": {"electrons_per_atom": 9.8, "centre_eV": -4.4, "lower_mark_eV": -6.0, "upper_mark_eV": -2.7}, "Bi 6s": {"electrons_per_atom": 2.0, "centre_eV": -10.92, "lower_mark_eV": -12.5, "upper_mark_eV": -4.7}, "Bi 6p": {"electrons_per_atom": 3.3, "centre_eV": -3.14, "lower_mark_eV": -6.6, "upper_mark_eV": -0.6}}, "states_at_the_fermi_level_per_eV_per_atom": 0.26, "mean_states_per_eV_per_atom_in_ranges_from_the_fermi_level": {"−1.5 to 0 eV": 0.4, "−0.3 to 0 eV": 0.27, "0 to 0.3 eV": 0.26, "0 to 1.5 eV": 0.31}, "shares_at_the_fermi_level_percent": {"Bi 6p": 39, "Au 5d": 13, "Sr 4d": 8, "Bi 6s": 3, "the rest": 36}, "states_at_the_fermi_level_per_eV_per_atom_of_its_element": {"Sr 4d": 0.25, "Au 5d": 0.053, "Bi 6s": 0.03, "Bi 6p": 0.41}}, "ground_state": {"method": "r²SCAN", "program": "our DFT code", "energy_above_hull_meV_per_atom": 37, "magnetic_order": "none"}, "notes_on_the_results": {"notes": ["Within 1.5 eV of the Fermi level the density of states, per eV and atom and averaged over about 0.1 eV, is highest (0.68) at −0.95 eV. It stays above half of that from −2.08 to −0.63 eV, which reaches beyond those 1.5 eV. Within 1.5 eV of the Fermi level it is lowest (0.24) at +0.40 eV."]}, "run_times": {"this_property": ["Our DFT code, r²SCAN single point with density of states, 2 runs (12 atoms, 7×7×7 k-mesh, 14×14×14 k-mesh for the density of states): 99 s to 1.9 min each on 16 vCPUs (AMD EPYC).", "Of these, the runs added for the analysis of the shells (methods run: r²SCAN) used 30 vCPU-minutes.", "Of these, the runs added for the analysis of the Fermi level (methods run: r²SCAN) used 26 vCPU-minutes.", "A calculation may also rest on runs that weren't added for it."]}}